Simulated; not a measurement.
{"formula": "BaNiN3", "space_group": "C2/m", "property": "band gap", "method": {"name": "HSE06, without phonons or spin–orbit coupling, but for the values that name the coupling", "program": "dft", "known_error": "In our tests on eight compounds of Cr, Fe, Co or Ni without moments, HSE06's gap was always wider than the measured one, by 0.5 to 2.3 eV, about as much as it lay above plain r²SCAN's."}, "notes": ["HSE06's band edges were sought on its k-mesh, at points where the ground state's bands lie at or near their edges, and where its own levels pointed to a narrower gap. So a place that symmetry doesn't fix is usually taken from those bands, and is only rough.", "Coordinates of k are in the reciprocal axes of the conventional cell."], "structure": {"cell": {"a": 11.519, "b": 4.411, "c": 7.71, "beta": 101.69}, "sites": [["Ba", "4i", 0.1726, 0, 0.2976], ["Ni", "4i", 0.4647, 0, 0.3572], ["N", "4i", 0.3549, 0, 0.9935], ["N", "4i", 0.3755, 0, 0.5303], ["N", "4i", 0.4014, 0, 0.1404]], "relaxed_in": "r²SCAN", "starting_structure": "a calculated one from the Alexandria database"}, "values": {"band_gap_eV": 1.67, "gap_type": "indirect", "valence_top_at": "near k = (0, 0.5, 0.5)", "conduction_bottom_at": "near k = (0.83, 0, 0.33)", "least_direct_gap_eV": 1.86, "least_direct_gap_at": "near k = (1.06, 0, −0.28)", "band_gap_with_spin_orbit_eV": 1.67}, "ground_state": {"method": "r²SCAN", "program": "dft", "energy_above_hull_meV_per_atom": 55, "band_gap_eV": 0.61, "magnetic_order": "none"}, "notes_on_the_results": {"notes": ["Spin–orbit coupling doesn't change the gap in r²SCAN on this structure, and so is taken not to change HSE06's."]}, "run_times": {"this_property": ["HSE06 single point with band energies (10 atoms, 72 k-points, bands at 8 k-points): 24 s on 16 vCPUs (AMD EPYC).", "r²SCAN+SOC single point with band energies (10 atoms, 72 k-points, with a search for the band edges over many further k-points): 14 s on 16 vCPUs (AMD EPYC).", "Together these used 10 vCPU-minutes.", "Of these, the runs added for a study of the band edges with spin–orbit coupling (methods run: r²SCAN+SOC) used 3.7 vCPU-minutes.", "A calculation may also rest on runs that weren't added for it."]}}